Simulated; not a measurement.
{"formula": "Ta2Ga3Al3", "space_group": "P-4m2", "property": "relaxed structure and formation energy", "method": {"name": "r²SCAN", "program": "dft", "known_error": "On alloys and other crystals with few anions or none in our tests, it missed measured formation enthalpies by 0.05 eV per atom and volumes by 1.5% on average. Its competing phases and elements may have used any of our builds. Put on one zero, their energies agreed within 0.13 meV per atom in nine of ten, but about one magnetic run in fifty ended in another state."}, "notes": ["A learned potential took the relaxation's first steps, and DFT finished it. No distortion of lower symmetry was looked for, except any that an order of spins or orbitals brings, so the crystal may be unstable against one.", "The values with spin–orbit coupling rest on a further run, with no atom moved. All the others leave it out.", "The hull is built from a list of measured and predicted phases of these elements, in the same method. Most of those were relaxed by a learned potential and then loosely by DFT, which in a few left the potential's cell as it was.", "In our tests the cohesive energies of 22 transition metals missed by 0.4 eV per atom on average, and a compound carries its elements' errors in proportion.", "The states at the Fermi level are averaged over about 0.1 eV.", "A label such as Ga1 counts that element's sites, in the structure's order.", "The formation energy is relative to bcc Ta, α-Ga and fcc Al.", "Our list of phases has no other structure of this formula, so none was compared."], "values": {"formation_energy_eV_per_atom": -0.321, "energy_above_hull_meV_per_atom": 0, "cohesive_energy_eV_per_atom": 4.72, "band_gap_eV": 0.0, "states_at_fermi_level_per_eV_per_atom": 0.13, "unenhanced_sommerfeld_coefficient_mJ_per_K2_per_mol_of_atoms": 0.31, "density_g_per_cm3": 8.69, "volume_Å3_per_atom": 15.58, "magnetic_order": "none", "formation_energy_with_spin_orbit_eV_per_atom": -0.317, "band_gap_with_spin_orbit_eV": 0.0, "states_at_fermi_level_with_spin_orbit_per_eV_per_atom": 0.12, "dimensions_of_bonding": 3, "is_polar": false, "nearest_neighbours_Å": {"Al–Al": 2.69, "Ga–Al": 2.69, "Ta–Ga": 2.69}, "neighbours": {"Ta": "6 Ga (4 at 2.69 and 2 at 2.87 Å) and 6 Al (2 at 2.87 and 4 at 2.88 Å) [cuboctahedron]", "Ga1": "4 Al at 2.69 Å, 4 Ta at 2.87 Å and 4 Ga at 2.92 Å [cuboctahedron]", "Ga2": "4 Ta at 2.69 Å, 6 Al (4 at 2.83 and 2 at 2.92 Å) and 2 Ga at 2.92 Å [cuboctahedron]", "Al1": "8 Ga (4 at 2.69 and 4 at 2.92 Å) and 4 Ta at 2.87 Å [cuboctahedron]", "Al2": "4 Al at 2.69 Å, 4 Ga at 2.83 Å and 4 Ta at 2.88 Å [cuboctahedron]", "Al3": "4 Al at 2.69 Å, 4 Ga at 2.83 Å and 4 Ta at 2.88 Å [cuboctahedron]"}, "shortest_distances_of_other_pairs_Å": {"Ta–Ta": 3.8}, "lowest_mixture_of_other_formulas": [{"formula": "TaGa2Al", "space_group": "I-4m2", "share_of_atoms": 0.5, "formation_energy_eV_per_atom": -0.292, "structure_is_from": "Alexandria"}, {"formula": "TaGaAl2", "space_group": "I4/mmm", "share_of_atoms": 0.5, "formation_energy_eV_per_atom": -0.349, "structure_is_from": "OQMD"}], "energy_above_that_mixture_meV_per_atom": -1}, "structure": {"cell": {"a": 3.804, "c": 8.614}, "sites": [["Ta", "2g", 0, 0.5, 0.2497], ["Ga", "1a", 0, 0, 0], ["Ga", "2g", 0, 0.5, 0.7428], ["Al", "1b", 0.5, 0.5, 0], ["Al", "1c", 0.5, 0.5, 0.5], ["Al", "1d", 0, 0, 0.5]], "relaxed_in": "r²SCAN", "before_relaxation": {"source": "a calculated one, made by putting other elements into a structure from the Materials Project or the Crystallography Open Database and relaxing it with the learned potential PET-OMat", "space_group": "P-4m2", "cell": {"a": 3.844, "c": 8.675}, "sites": [["Ta", "2g", 0, 0.5, 0.2502], ["Ga", "1a", 0, 0, 0], ["Ga", "2g", 0, 0.5, 0.7442], ["Al", "1b", 0.5, 0.5, 0], ["Al", "1c", 0.5, 0.5, 0.5], ["Al", "1d", 0, 0, 0.5]]}}, "notes_on_the_results": {"notes": ["No moments survive from a start with parallel spins.", "It has no gap, as the valence and conduction bands overlap, by at least 0.54 eV.", "With spin–orbit coupling it has no gap, as the valence and conduction bands overlap by at least 0.64 eV. Without it there is none, as they overlap by at least 0.54 eV. The two overlaps come from different k-points, so a change in them needn't all be the coupling's."]}, "run_times": {"relaxation_and_ground_state": ["The learned potential PET-MAD, first guess at the structure, which DFT may not use (8 atoms): 15 s on 4 vCPUs (Intel Xeon).", "r²SCAN single point, 4 runs (8 atoms): from 5 s (256 k-points, light settings) to 17 s (648 k-points) on 4 vCPUs, summing to 39 s.", "r²SCAN relaxation (8 atoms, 294 k-points, 6 steps): 11 s on 4 vCPUs (AMD EPYC 9R45).", "r²SCAN single point with band energies, 4 runs (8 atoms, 384 k-points): from 7 s (bands at 31 k-points) to 27 s (bands at 548 k-points) on 4 vCPUs, summing to 59 s.", "r²SCAN single point with density of states (8 atoms, 144 k-points, 1,152-point k-mesh for the density of states): 9 s on 4 vCPUs (Intel Xeon 6975P-C).", "r²SCAN+SOC single point with density of states (8 atoms, 144 k-points, 1,152-point k-mesh for the density of states): 56 s on 4 vCPUs (Intel Xeon Platinum 8488C).", "r²SCAN+SOC single point with band energies (8 atoms, 144 k-points, bands at 12 k-points): 11 s on 4 vCPUs (AMD EPYC 9R45).", "Together these used 13 vCPU-minutes."]}}